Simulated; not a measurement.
{"formula": "HgCr2S4", "space_group": "Fd-3m", "property": "relaxed structure and ground state", "method": {"name": "PBE", "program": "VASP 6.6.1", "in_general": "The crystal is relaxed with density functional theory in VASP, a plane-wave PAW code, using PBE, a GGA functional, with spin. DFT starts from a learned potential's guess (PET-MAD or PET-OMat) where that lies near the starting structure, and from the starting structure too where the guess goes far. A few collinear magnetic orders are tried wherever a moment survives, and the relaxation keeps the starting symmetry unless such an order lowers it. All this is at 0 K, for perfectly ordered crystals, without zero-point energy, spin–orbit coupling, a Hubbard U or long-range dispersion forces. VASP gives the energies, forces and stresses, and our own optimiser moves the atoms and the cell, with the stress corrected for the finite cutoff.", "caveats": ["The ground state's runs didn't search the filling of the open d or f shell, so a state of lower energy, perhaps with a gap, may have been missed."]}, "structure": {"origin_choice": 2, "cell": {"a": 10.336}, "sites": [["Hg", "8a", 0.125, 0.125, 0.125], ["Cr", "16d", 0.5, 0.5, 0.5], ["S", "32e", 0.2669, 0.2669, 0.2669]], "relaxed_in": "PBE", "starting_structure": "a calculated one from the Materials Project", "before_relaxation": {"space_group": "Fd-3m", "origin_choice": 2, "cell": {"a": 10.3}, "sites": [["Hg", "8a", 0.125, 0.125, 0.125], ["Cr", "16d", 0.5, 0.5, 0.5], ["S", "32e", 0.2659, 0.2659, 0.2659]]}}, "values": {"volume_Å3_per_atom": 19.72, "density_g_per_cm3": 5.21, "formation_energy_eV_per_atom": -0.578, "band_gap_eV": 0.0, "magnetic_order": "ferromagnetic", "net_spin_moment_μB_per_formula_unit": 6.0, "largest_atomic_spin_moment_μB": 2.71}, "notes_on_the_results": {"notes": ["Relaxed HgCr₂S₄: space group Fd-3m, 14 atoms in the primitive cell, 19.72 Å³ per atom, 5.21 g/cm³", "Neighbours: Hg has 4 S at 2.54 Å [HgS₄ tetrahedron]. Cr has 6 S at 2.42 Å [CrS₆ octahedron, angles 81 to 99°]. S has 3 Cr at 2.42 Å and 1 Hg at 2.54 Å. The shortest Cr–Cr distance is 3.65 Å.", "Formation energy: −0.578 eV per atom, from simple cubic Hg (space group Pm-3m, not its usual form), antiferromagnetic bcc Cr (space group Im-3m) and orthorhombic S₈ (space group Fddd).", "Magnetism: ferromagnetic, with a net moment of 6.00 μB per formula unit (μ₀M = 0.506 T). The moments within atomic spheres, whose radii are about 0.4 of each atom's shortest bond and so grow with it, are Cr 2.71, S −0.05 μB.", "This is the lowest state found from five collinear starts. On the structure relaxed from parallel spins, rougher runs with fewer k-points give the states these energies in meV per Cr, by the share of Cr–Cr pairs that are opposed: parallel, 0; 1/3 at 3.65 Å and 2/3 at 6.33 Å, +7.9; 2/3 at 3.65 Å and 1/3 at 6.33 Å, +35; 2/3 at 3.65 Å and 2/3 at 6.33 Å, +45. With each relaxed and with the full k-points, the best other state lies 6.8 meV per Cr higher. The gap depends on that small lead: on the k-points of the final runs in PBE, the opposed order at +6.8 meV per Cr has a gap of about 0.8 eV, where this one has none. The list leaves out the state without moments, which lies at +1388.", "Band gap (PBE): none, as the valence and conduction bands overlap, by at least 0.21 eV. The density of states at the Fermi level, averaged over about 0.1 eV, is under 0.02 per eV per atom. It is a half-metal: the majority spin has a gap of 0.84 eV, with the Fermi level 0.13 eV above the gap's lower edge."]}, "run_times": {"this_calculation": ["VASP, PBE single point, 6 runs (14 atoms): from 52 s (5×5×5 k-mesh, light settings) to 2.5 min (6×6×6 k-mesh, spin-polarised) on 16 vCPUs, summing to 9.6 min.", "VASP, PBE single point, 3 runs (28 atoms, spin-polarised): from 3.2 min (54 k-points, light settings) to 8.0 min (108 k-points) on 32 vCPUs, summing to 16 min.", "The learned potential PET-OMat, finite-difference Hessian to precondition DFT's relaxation, 2 runs: 9 s (14 atoms) and 11 s (28 atoms) on 4 vCPUs (AMD EPYC).", "VASP, PBE relaxation (14 atoms, 4×4×4 k-mesh, spin-polarised, 3 steps): 3.3 min on 16 vCPUs (AMD EPYC).", "VASP, PBE relaxation (28 atoms, 36 k-points, spin-polarised, 4 steps): 17 min on 32 vCPUs (Intel Xeon).", "VASP, PBE single point with band energies (14 atoms, 6×6×6 k-mesh, bands at 121 k-points, spin-polarised): 11 min on 16 vCPUs (Intel Xeon).", "Together these used 24 vCPU-hours."]}}